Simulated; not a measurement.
{"formula": "Y4SbPSe2", "space_group": "P2/m", "property": "optical response and colour of a metal", "method": {"name": "r²SCAN+rVV10", "program": "dft", "known_error": "In our tests on 21 metals, its reflectance near 633 nm missed the measured one by 4 percentage points in the median, but by 19 to 28 in copper, TiN and AuAl₂, and in an earlier test by 38 in VN."}, "notes": ["The spectrum is that of independent particles, without local fields or spin–orbit coupling. The free electrons' damping isn't calculated, but taken as 0.1 eV. The transitions between bands are smeared by 0.1 eV, and their lifetimes, which would smooth peaks and dips, are left out.", "A reflectance is a flat surface's at normal incidence, and the colour is that of its mirror reflection in daylight. They and ε are means over polarisations. The film is free-standing and has that mean ε, and the sunlight is AM1.5G. The sphere is far smaller than the wavelength, and a value for a range is a mean over photon energy. The dip is the lowest clear local minimum from 390 to 750 nm, and its place is only rough.", "The lowest plasmon is taken as the first energy at which ε₁ rises through zero with an ε₂ under 2, or under 5 if that zero is sharp. The strongest peak of energy loss can lie far higher. Over 8 eV ε₁ often grazes zero, so the plasmon can be many eV wide, and another zero could have counted. Its energy hasn't been tested against measurement."], "values": {"unscreened_plasma_energy_of_free_electrons_eV": 4.19, "least_unscreened_plasma_energy_over_polarisations_eV": 3.83, "polarisation_of_plasmon_and_onset": "in the direction in which the crystal conducts best", "lowest_plasmon_eV": 16.31, "interband_onset_eV": null, "reflectance_percent": {"450 nm": 29, "550 nm": 24, "633 nm": 20, "650 nm": 19}, "permittivity_at_633_nm": {"ε1": 4.7, "ε2": 3.8}, "dip_in_reflectance": {"wavelength_nm": 710, "reflectance_percent": 14}, "interband_ε2": {"0.5 eV": 11, "0.75 eV": 4.4, "1 eV": 8.2, "1.25 eV": 4.0, "1.5 eV": 2.7, "2 eV": 3.7, "3 eV": 7.1, "5 eV": 7.6}, "colour_CIELAB": {"L*": 56, "a*": -1, "b*": -8, "C*": 8}, "sunlight_absorbed_by_an_opaque_piece_percent": 59, "daylight_through_a_10_nm_film_percent": 61, "width_of_hyperbolic_range_eV": 0.0, "absorption_of_a_small_sphere_in_water_um2_per_um3": {"400 to 700 nm": 12, "700 to 1350 nm": 20}, "mean_interband_ε2_from_800_to_2500_nm": 5.4}, "structure": {"cell": {"a": 7.128, "b": 4.119, "c": 7.206, "beta": 109.37}, "sites": [["Y", "2m", 0.2375, 0, 0.7304], ["Y", "2n", 0.2485, 0.5, 0.2669], ["Sb", "1a", 0, 0, 0], ["P", "1f", 0, 0.5, 0.5], ["Se", "1e", 0.5, 0.5, 0], ["Se", "1g", 0.5, 0, 0.5]], "relaxed_in": "r²SCAN+rVV10", "starting_structure": "a calculated one from the Alexandria database"}, "ground_state": {"method": "r²SCAN+rVV10", "program": "dft", "energy_above_hull_meV_per_atom": 39, "magnetic_order": "none"}, "notes_on_the_results": {"notes": ["The free electrons' plasma energy is 4.19 eV (4.4 along b, 4.4 at 5° from a and 3.8 nearly perpendicular to the ab plane). The plasmon is given for light polarised in the direction in which the crystal conducts best. That polarisation's ε₁ first rises through zero at 1.56 eV, but with an ε₂ of 2.8 that is too damped to count as a plasmon. With such a loss a zero counts only if its width is under a fifth of its energy, and this one's width is 0.47 eV. The lowest zero that is sharp, or has little loss, is the plasmon at 16.31 eV.", "Up to 8 eV, the mean ε₂ of the transitions between bands has local peaks of 8.4 at 1.0 eV and 8.5 at 5.7 eV. For light polarised in the direction in which the crystal conducts best, the ε₂ of the transitions between bands is already over 1 at 0.3 eV, the lowest energy that is looked at, so no onset is given. A clear window, in which it stays under 1 just above the plasmon, is looked for only where the plasmon lies under 5 eV.", "At 633 nm, depending on the polarisation, the reflectance runs from 18 to 23%, a contrast of 5 points.", "Between 0.5 and 5 eV, a small sphere of it in water absorbs with its most prominent peak at 1.40 eV, where its cross-section for each volume is 46 μm² per μm³ and ε is −3.0 + 2.4i for the polarisation that absorbs most. The sphere's plasmon needs ε₁ near −3.5 and a small ε₂.", "From 6.06 eV to 7.11 eV, ε₁ is negative for one polarisation and positive for another, and that is the widest of several such stretches. But to count as hyperbolic it has to be larger in size than ε₂ in both, and no such range is 0.05 eV wide. Within that stretch it comes nearest at 6.80 eV, where ε is −0.97 + 7.1i along b and 0.98 + 7.2i nearly perpendicular to the bc plane."]}, "run_times": {"this_property": ["r²SCAN+rVV10 single point with independent-particle optics (8 atoms, 324 k-points, 125 bands, k·p interpolation between the k-points): 44 s on 16 vCPUs (AMD EPYC)."]}}